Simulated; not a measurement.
{"formula": "Rb2Sn2O3", "space_group": "R-3m", "property": "spin–orbit splittings at the band edges", "method": {"name": "r²SCAN with spin–orbit coupling", "program": "dft", "known_error": "In our tests on 11 semiconductors with no atom heavier than tellurium, r²SCAN's split-off energies were typically 5% under the measured ones (in Carrier and Wei, arXiv:cond-mat/0403409), while its gaps are usually too narrow, and its spin splittings have had only one test against measurement (Sakano et al., arXiv:1205.3005)."}, "notes": ["The bands, and so the gap, were made self-consistent with spin–orbit coupling, with no atom moved.", "The crystal has an inversion, which with time reversal keeps every level twofold, so no band's spins are split.", "The remaining notes are on the crystal's structure and ground state.", "The gap in r²SCAN is typically 20 to 30% too narrow, by our tests."], "structure": {"cell": {"a": 6.111, "c": 15.128}, "sites": [["Rb", "3a", 0, 0, 0], ["Rb", "3b", 0, 0, 0.5], ["Sn", "6c", 0, 0, 0.2357], ["O", "9d", 0.5, 0, 0.5]], "relaxed_in": "r²SCAN", "starting_structure": "a measured one from the Crystallography Open Database"}, "values": {"r²SCAN_gap_without_the_coupling_eV": 1.37, "r²SCAN_gap_with_the_coupling_eV": 1.27, "valence_top_at": "Γ", "conduction_bottom_at": "Γ", "valence_spin_splitting_meV": 0, "valence_spin_splitting_coefficient_α_eV_Å": 0, "conduction_spin_splitting_meV": 0, "conduction_spin_splitting_coefficient_α_eV_Å": 0}, "ground_state": {"method": "r²SCAN", "program": "dft", "energy_above_hull_meV_per_atom": 0, "magnetic_order": "none"}, "notes_on_the_results": {"notes": ["Without the coupling, neither edge is a threefold level that lies clear of the other bands, so no split-off energy is given."]}, "run_times": {"this_property": ["r²SCAN+SOC single point with band energies (7 atoms, 4×4×4 k-mesh, with a search for the band edges over many further k-points): 8 s on 16 vCPUs (AMD EPYC)."]}}